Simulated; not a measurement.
{"material": "P6₃/mmc NbSe₂(0001) on Pm-3m TaIr₃(111)", "family": "joints between two conductors", "design": {"substrate": "TaIr3", "film": "NbSe2", "fit": 1}, "method": "One abrupt interface between two stoichiometric slabs in vacuum, at 0 K, with the film strained to the substrate. Indices are on the axes of each space group's standard setting. Each crystal was relaxed beforehand in r²SCAN+rVV10 in VASP. The learned potential PET-MAD ranked its faces and endings, and with D3 chose the arrangement, and but for magnetic metals and some other magnets set the film's thinning and inner displacements and each slab's far face, which DFT holds as they are. r²SCAN+rVV10 in our DFT code (PAW, 480 eV, dipole correction) relaxed up to 6 Å on each side of the interface, and the same atoms of each slab alone, for up to three pairs of endings. The values are those of the pair with the highest work of separation less the cost of its two cuts, which is the potential's less what the bare slabs gain in DFT.", "check_against_measurements": {"summary": "The works were compared with published values for 30 pairs. The 6 pairs of solid elements, whose values rest on estimated surface energies, were 0.27 J/m² off (root mean square), but the 24 of a metal on a carbide, nitride or boride, mostly measured as liquid drops and then raised by 28% (the median by which the solid metals' calculated surface energies exceed their liquids' measured surface tensions), were 1.3 J/m² too high on average, and their differences hardly beat predicting none (1.15 against 1.26 J/m²). The work functions of 41 faces, nearly all of elements, were 0.31 eV off, and 0.11 eV too low on average. Works between other compounds, and the distance, are unchecked. About a fifth of the library was added after this comparison: most of its magnets, ordered alloys and semimetals, every crystal of over 24 atoms, and those with Pr, Nd or a noble gas.", "properties": {"work of separation": {"bar": "missed, with an error in a change of 1.18 J/m², against a bar of 0.45 and 1.44 for predicting no change", "least_change_taken_as_resolved": "1.45 J/m²"}, "contact potential": {"bar": "missed, with an error in a change of 0.41 eV, against a bar of 0.30 and 0.82 for predicting no change", "least_change_taken_as_resolved": "0.45 eV"}}}, "warnings": ["Nothing tests how far the two crystals would react in time, or whether this interface could be grown. Other faces, endings or oxygen contents can give very different values."], "substrate": {"formula": "TaIr3", "space_group": "Pm-3m", "lattice_lengths_A": [3.886, 3.886, 3.886], "face": "(111)", "cells_in_the_ending": 1, "outer_planes_before_relaxing": "TaIr₃, TaIr₃ at 2.2 Å", "on_the_relaxed_bare_face": "each element's outermost atom lies at a depth of 0.0 Å for Ir and 0.0 Å for Ta", "bare_work_function_eV": 5.43}, "film": {"formula": "NbSe2", "space_group": "P6_3/mmc", "lattice_lengths_A": [3.467, 3.467, 12.687], "face": "(0001)", "cells_in_the_ending": 1, "outer_planes_before_relaxing": "Se, Nb at 1.7 Å", "on_the_relaxed_bare_face": "each element's outermost atom lies at a depth of 0.0 Å for Se and 1.6 Å for Nb", "note": "The lattice lengths are the unstrained crystal's, and the bare levels the strained film's.", "bare_work_function_eV": 5.88}, "fit": "7 cells of NbSe₂(0001) on 3 of TaIr₃(111), with [5-4-10] along [1-21], in 78.5 Å² and 114 atoms; the film is strained by +3.8% and +3.8% in the plane and −2.6% along its normal", "values": {"work_of_separation_J_per_m2": 1.97, "shortest_distance_across_A": 2.51, "contact_potential_eV": 0.46}, "standard_errors": {}, "definitions": {"work_of_separation_J_per_m2": "The energy to part the interface into two relaxed slabs, with the film still strained.", "shortest_distance_across_A": "The shortest distance between an atom of the substrate and one of the film.", "contact_potential_eV": "The film's work function less the substrate's, on the bare faces that join."}, "search": ["the learned potential PET-MAD, with D3's dispersion, relaxed 32 placings, and has a work of separation of 2.02 J/m² for this one", "TaIr₃ ends, before relaxing and in one cell of its face, in TaIr₃, TaIr₃ at 2.2 Å", "NbSe₂ ends, before relaxing and in one cell of its face, in Se, Nb at 1.7 Å"], "other_endings": [], "bonding": "shortest distance across 2.51 Å (Se–Ir, the film's atom first); contacts within 1.17 times their covalent radii and 0.7 Å of both atoms' shortest: Se–Ir 11.5 per nm² at 2.51–2.99 Å, Se–Ta 7.6 per nm² at 2.59–3.21 Å", "structure": {"cell_A": [[0.0, 9.519, 0.0], [-8.243, -4.759, 0.0], [0.0, 0.0, 35.84]], "symbols": "Ta Ir Ir Ir Ta Ir Ir Ir Ta Ir Ir Ir Ta Ir Ir Ir Ta Ir Ir Ir Ta Ir Ir Ir Ta Ir Ir Ir Ta Ir Ir Ir Ta Ir Ir Ir Ta Ir Ir Ir Ta Ir Ir Ir Ta Ir Ir Ir Ta Ir Ir Ir Ta Ir Ir Ir Ta Ir Ir Ir Ta Ir Ir Ir Ta Ir Ir Ir Ta Ir Ir Ir Se Nb Se Se Nb Se Se Nb Se Se Nb Se Se Nb Se Se Nb Se Se Nb Se Se Nb Se Se Nb Se Se Nb Se Se Nb Se Se Nb Se Se Nb Se Se Nb Se", "substrate_atoms": 72, "positions_from_the_learned_potential_A": [[-2.75, 1.58, 6.55], [-6.85, 3.95, 6.51], [-5.49, 1.61, 6.51], [-4.14, 3.95, 6.51], [-5.5, 3.17, 8.64], [-1.37, 0.79, 8.71], [-2.75, 3.17, 8.71], [-4.12, 0.79, 8.71], [-2.75, 4.76, 10.96], [-4.12, 2.38, 10.96], [-5.5, 4.76, 10.96], [-1.37, 2.38, 10.96], [-2.75, 1.58, 13.15], [-6.87, 3.97, 13.19], [-5.5, 1.58, 13.2], [-4.12, 3.97, 13.2], [-5.5, 3.17, 15.48], [-1.37, 0.79, 15.46], [-2.75, 3.17, 15.44], [-4.13, 0.78, 15.47], [-5.5, -0.0, 17.68], [-4.14, 2.4, 17.61], [-5.49, 4.81, 17.64], [-1.42, 2.36, 17.65], [-5.5, 6.34, 6.55], [-1.36, 3.95, 6.51], [-8.24, -3.15, 6.51], [-6.89, -0.81, 6.51], [-0.0, 3.17, 8.64], [-4.12, 5.55, 8.71], [-5.5, -1.59, 8.71], [-6.87, -3.96, 8.71], [-5.5, -0.0, 10.96], [-6.87, -2.38, 10.96], [-8.24, -0.0, 10.96], [-4.12, -2.38, 10.96], [-5.5, -3.17, 13.15], [-1.38, 3.96, 13.2], [-0.0, 1.58, 13.19], [-6.87, -0.79, 13.2], [-0.0, 3.17, 15.48], [-4.12, 5.55, 15.44], [-5.51, -1.58, 15.47], [-6.87, 5.55, 15.46], [-8.24, 4.76, 17.62], [-6.89, -2.37, 17.65], [-0.01, 4.74, 17.61], [-4.1, 7.14, 17.61], [-8.24, 1.58, 6.55], [-4.1, -0.81, 6.51], [-2.75, 6.37, 6.51], [-1.39, 8.71, 6.51], [-2.75, -1.59, 8.64], [-6.87, 0.79, 8.71], [-8.24, 3.17, 8.71], [-1.37, 5.55, 8.71], [-0.0, 9.52, 10.96], [-1.37, 7.14, 10.96], [-2.75, -0.0, 10.96], [-6.87, 2.38, 10.96], [-8.24, 1.59, 13.15], [-4.13, -0.79, 13.2], [-2.75, 6.34, 13.2], [-1.37, -0.79, 13.19], [-2.75, -1.58, 15.48], [-6.86, 0.79, 15.47], [-8.24, 3.17, 15.45], [-1.38, 5.55, 15.44], [-2.75, 4.76, 17.57], [-1.34, 7.11, 17.64], [-2.75, -0.02, 17.65], [-6.85, 2.39, 17.65], [-5.09, -2.05, 29.33], [-5.48, -0.01, 27.71], [-5.09, -2.05, 26.11], [-3.59, -0.71, 23.18], [-5.49, -0.01, 21.52], [-3.48, -0.65, 19.96], [-1.55, 8.15, 29.33], [-1.95, 0.67, 27.71], [-1.56, 8.15, 26.11], [-8.24, 4.75, 23.3], [-1.97, 0.69, 21.71], [-8.24, 4.75, 20.2], [-2.73, 4.75, 29.33], [-3.13, 6.79, 27.71], [-2.74, 4.75, 26.11], [-1.24, 6.13, 23.21], [-3.21, 6.79, 21.59], [-1.23, 6.26, 20.02], [-6.26, 4.07, 29.33], [-6.66, -3.41, 27.71], [-6.27, 4.07, 26.11], [-4.69, 5.37, 23.22], [-6.64, -3.4, 21.71], [-4.8, 5.31, 20.01], [-7.44, 0.67, 29.33], [-7.84, 2.71, 27.71], [-7.45, 0.67, 26.11], [-5.84, 2.0, 23.19], [-7.85, 2.69, 21.71], [-5.93, 2.06, 19.95], [-0.38, 2.03, 29.33], [-0.77, 4.07, 27.71], [-0.38, 2.03, 26.11], [-7.05, -1.31, 23.18], [-0.74, 4.14, 21.59], [-7.06, -1.42, 19.96], [-3.91, 1.35, 29.33], [-4.31, 3.39, 27.71], [-3.91, 1.35, 26.11], [-2.31, 2.77, 23.21], [-4.28, 3.33, 21.59], [-2.2, 2.69, 20.02]], "relaxed_positions_A": [[-2.75, 1.58, 6.55], [-6.85, 3.95, 6.51], [-5.49, 1.61, 6.51], [-4.14, 3.95, 6.51], [-5.5, 3.17, 8.64], [-1.37, 0.79, 8.71], [-2.75, 3.17, 8.71], [-4.12, 0.79, 8.71], [-2.75, 4.76, 10.96], [-4.12, 2.38, 10.96], [-5.5, 4.76, 10.96], [-1.37, 2.38, 10.96], [-2.75, 1.59, 13.16], [-6.87, 3.97, 13.2], [-5.5, 1.59, 13.21], [-4.13, 3.97, 13.2], [-5.51, 3.18, 15.49], [-1.37, 0.79, 15.44], [-2.76, 3.2, 15.44], [-4.14, 0.79, 15.46], [-5.5, 0.0, 17.69], [-4.14, 2.41, 17.61], [-5.49, 4.82, 17.62], [-1.43, 2.37, 17.62], [-5.5, 6.34, 6.55], [-1.36, 3.95, 6.51], [-8.24, -3.15, 6.51], [-6.89, -0.81, 6.51], [-0.0, 3.17, 8.64], [-4.12, 5.55, 8.71], [-5.5, -1.59, 8.71], [-6.87, -3.96, 8.71], [-5.5, 0.0, 10.96], [-6.87, -2.38, 10.96], [-8.24, 0.0, 10.96], [-4.12, -2.38, 10.96], [-5.5, -3.17, 13.16], [-1.37, 3.96, 13.2], [-0.01, 1.59, 13.2], [-6.87, -0.79, 13.21], [-0.01, 3.17, 15.49], [-4.1, 5.56, 15.45], [-5.5, -1.56, 15.46], [-6.88, 5.56, 15.45], [-8.24, 4.76, 17.63], [-6.89, -2.36, 17.63], [-0.02, 4.74, 17.6], [-4.1, 7.15, 17.61], [-8.24, 1.58, 6.55], [-4.1, -0.81, 6.51], [-2.75, 6.37, 6.51], [-1.39, 8.71, 6.51], [-2.75, -1.59, 8.64], [-6.87, 0.79, 8.71], [-8.24, 3.17, 8.71], [-1.37, 5.55, 8.71], [0.0, 9.52, 10.96], [-1.37, 7.14, 10.96], [-2.75, 0.0, 10.96], [-6.87, 2.38, 10.96], [-8.24, 1.59, 13.16], [-4.12, -0.79, 13.21], [-2.74, 6.35, 13.2], [-1.37, -0.79, 13.19], [-2.75, -1.57, 15.49], [-6.86, 0.79, 15.46], [-8.24, 3.19, 15.44], [-1.39, 5.55, 15.44], [-2.75, 4.76, 17.6], [-1.34, 7.11, 17.62], [-2.74, -0.01, 17.63], [-6.86, 2.39, 17.63], [-5.06, -2.06, 29.4], [-5.46, -0.02, 27.79], [-5.07, -2.06, 26.19], [-3.59, -0.73, 23.17], [-5.5, -0.02, 21.51], [-3.52, -0.68, 19.93], [-1.53, 8.14, 29.4], [-1.93, 0.66, 27.79], [-1.53, 8.14, 26.19], [-8.24, 4.74, 23.3], [-2.0, 0.66, 21.71], [-8.24, 4.75, 20.22], [-2.71, 4.74, 29.4], [-3.1, 6.78, 27.79], [-2.71, 4.74, 26.19], [-1.24, 6.13, 23.21], [-3.21, 6.75, 21.59], [-1.24, 6.25, 19.99], [-6.24, 4.06, 29.4], [-6.64, -3.42, 27.79], [-6.24, 4.06, 26.19], [-4.68, 5.35, 23.21], [-6.64, -3.4, 21.73], [-4.82, 5.29, 20.0], [-7.42, 0.66, 29.4], [-7.81, 2.7, 27.79], [-7.42, 0.66, 26.19], [-5.84, 1.99, 23.16], [-7.86, 2.66, 21.71], [-5.93, 2.03, 19.94], [-0.35, 2.02, 29.4], [-0.75, 4.06, 27.79], [-0.36, 2.02, 26.19], [-7.06, -1.32, 23.18], [-0.77, 4.14, 21.59], [-7.06, -1.42, 19.95], [-3.88, 1.34, 29.4], [-4.28, 3.38, 27.79], [-3.89, 1.34, 26.19], [-2.3, 2.74, 23.21], [-4.25, 3.32, 21.58], [-2.17, 2.67, 20.0]], "largest_force_eV_per_A": 0.032}, "run_times": ["structure search with the learned potential PET-MAD and D3 (114 atoms): 149 s on 16 vCPUs (AMD EPYC).", "r²SCAN+rVV10 relaxation of a slab in our DFT code, 3 runs (42 to 114 atoms): 47 to 227 s each on 16 vCPUs (AMD EPYC, Intel Xeon).", "r²SCAN+rVV10 single point of a slab in our DFT code, 3 runs (42 to 114 atoms): 40 to 342 s each on 16 vCPUs (AMD EPYC, Intel Xeon)."]}